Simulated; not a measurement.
{"formula": "C20H24N2O6S2", "space_group": "P-1", "property": "spin–orbit splittings at the band edges", "method": {"name": "r²SCAN with spin–orbit coupling", "program": "dft", "known_error": "In our tests on 11 semiconductors with no atom heavier than tellurium, r²SCAN's split-off energies were typically 5% under the measured ones (in Carrier and Wei, arXiv:cond-mat/0403409), while its gaps are usually too narrow, and its spin splittings have had only one test against measurement (Sakano et al., arXiv:1205.3005)."}, "notes": ["The bands, and so the gap, were made self-consistent with spin–orbit coupling, with no atom moved.", "The crystal has an inversion, which with time reversal keeps every level twofold, so no band's spins are split.", "Coordinates of k are in the reciprocal axes of the conventional cell.", "The remaining notes are on the crystal's structure and ground state.", "In a crystal of molecules, the gap in r²SCAN+rVV10 was typically 35 to 45% narrower than by G₀W₀ in our tests."], "values": {"r²SCAN_gap_without_the_coupling_eV": 4.06, "r²SCAN_gap_with_the_coupling_eV": 4.06, "valence_top_at": "zone-boundary point k = (0.5, 0, 0)", "conduction_bottom_at": "zone-boundary point k = (0.5, 0, 0)", "valence_spin_splitting_meV": 0, "valence_spin_splitting_coefficient_α_eV_Å": 0, "conduction_spin_splitting_meV": 0, "conduction_spin_splitting_coefficient_α_eV_Å": 0}, "structure": {"cell": {"a": 5.834, "b": 8.524, "c": 9.868, "alpha": 90.05, "beta": 92.14, "gamma": 96.8}, "sites": [["C", "2i", 0.1183, 0.3002, 0.0322], ["C", "2i", 0.1053, 0.8804, 0.179], ["C", "2i", 0.1132, 0.4809, 0.5333], ["C", "2i", 0.1076, 0.7726, 0.9552], ["C", "2i", 0.1216, 0.1869, 0.8067], ["C", "2i", 0.2305, 0.278, 0.912], ["C", "2i", 0.2213, 0.8612, 0.0607], ["C", "2i", 0.236, 0.4024, 0.1434], ["C", "2i", 0.2817, 0.6284, 0.568], ["C", "2i", 0.3344, 0.7261, 0.4434], ["H", "2i", 0.0808, 0.4167, 0.628], ["H", "2i", 0.1446, 0.8952, 0.5204], ["H", "2i", 0.1754, 0.3634, 0.2422], ["H", "2i", 0.196, 0.4026, 0.4678], ["H", "2i", 0.1965, 0.7602, 0.8619], ["H", "2i", 0.2141, 0.1695, 0.7158], ["H", "2i", 0.2012, 0.525, 0.1307], ["H", "2i", 0.2111, 0.6994, 0.6446], ["H", "2i", 0.4062, 0.3319, 0.8999], ["H", "2i", 0.3981, 0.9139, 0.0528], ["H", "2i", 0.4231, 0.402, 0.144], ["H", "2i", 0.4435, 0.5919, 0.609], ["O", "2i", 0.1, 0.1065, 0.3594], ["O", "2i", 0.4379, 0.6828, 0.3478], ["O", "2i", 0.4769, 0.0475, 0.2763], ["N", "2i", 0.2468, 0.8698, 0.4434], ["S", "2i", 0.2457, 0.9926, 0.3127]], "relaxed_in": "r²SCAN+rVV10", "starting_structure": "a measured one from the Crystallography Open Database"}, "ground_state": {"method": "r²SCAN+rVV10", "program": "dft", "energy_above_hull_meV_per_atom": 187, "magnetic_order": "none"}, "notes_on_the_results": {"notes": ["Without the coupling, neither edge is a threefold level that lies clear of the other bands, so no split-off energy is given.", "The remaining notes are on the crystal's structure and ground state.", "Its volume ends 8% smaller than in the measured structure from which it began. The calculation leaves out thermal and zero-point expansion."]}, "run_times": {"this_property": ["r²SCAN single point, 2 runs (54 atoms): 7 s (24 k-points) and 15 s (84 k-points) on 16 vCPUs (AMD EPYC).", "r²SCAN single point with band energies, 2 runs (54 atoms, 24 k-points): 17 s (bands at 47 k-points) and 19 s (bands at 85 k-points) on 16 vCPUs (AMD EPYC).", "r²SCAN+SOC single point with band energies (54 atoms, 24 k-points, with a search for the band edges over many further k-points): 25 s on 16 vCPUs (Intel Xeon).", "Together these used 22 vCPU-minutes."]}}